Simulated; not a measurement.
{"material": "amorphous SiO₂/largely crystalline HfO₂ with an oxide layer of 75% Dy and 25% Na", "family": "dipole layers between amorphous silica and largely crystalline hafnia", "design": {"dopant": "Na", "codopant": "Dy", "share": 75}, "added_cations_1e14_per_cm2": {"Dy": 5.44, "Na": 1.81}, "method": "Learned potentials made this structure. NEP89 quenched the two films, and PET-MAD relaxed them, and then, with every mass set to 25 u, melted the middle of the stack at 5000 K, held it at 3200 K for 4.5 ps, cooled it to 1400 K in 9 ps and then to 100 K, and relaxed it. r²SCAN in our DFT code at 500 eV (PAW, Γ point, dipole correction) then relaxed it for up to 12 steps, towards 0.12 eV/Å. Atoms tagged 0 stayed where the potentials put them, and those tagged 2 moved as one body. The undoped stacks' and crystalline oxides' values were calculated beforehand in our DFT code, with the same PAW files. A threshold shift is the vacuum step of a blank, which is the same stack with a layer of HfO₂, less this stack's. The learned potential is poor for open 4f shells, so it melted Y in place of Dy, and only the DFT relaxation tells the two apart. There Dy is trivalent, with its 4f electrons held in the core, so their levels are left out of the gap.", "check_against_measurements": "This method missed its check: for six elements, differences between mean shifts were 0.32 V off, where 0.25 was allowed and predicting no change gives 0.44. That supports a large change's direction, and not its size. The other quantities are unchecked. Measured with Dy alone, in other stacks: about −0.25 V from a 1 nm cap, of which an unknown share reached the interface (Van Elshocht et al., Journal of Vacuum Science and Technology B 27, 209, 2009). No measured shift was compared for Na.", "limits": "There is no silicon channel, gate metal or fixed charge, and the layer was put at the interface by hand. The potentials have no explicit long-range electrostatics. PET-MAD's energies favour large dipoles more than r²SCAN's do, so it probably exaggerates differences between layers. The slab's free faces can set its gap. The melt's height is fixed by an assumed volume for each oxide, which the added thickness mostly repeats.", "note": "This is one small glass. Its step scatters from glass to glass by 0.6 to 1.2 V, depending on the layer, so only the mean of many is a prediction. A state's shares are as our DFT code divides it among the atoms, and another division would give other shares.", "caution": "Some of these results are doubtful; see the notes after them.", "zero_of_the_shifts": "The blank only adds HfO₂ to HfO₂, which should shift nothing, yet its vacuum step lies 0.26 ± 0.05 V from that of the stack with no layer, for an unknown cause. So the zero of these shifts is unsure by about that much, and those from the blank were mostly more negative than the measured ones.", "threshold_shift_of_all_cells_V": {"mean": -0.84, "standard_error": 0.089, "cells": 127, "mean_from_the_stack_with_no_layer": -0.579}, "r2SCAN": {"vacuum_step_hafnia_less_silica_eV": -1.448, "slab_gap_eV": 3.704, "highest_filled_state_shares": {"O": 0.93, "Si": 0.02, "Hf": 0.0, "Dy": 0.03, "Na": 0.02}, "lowest_empty_state_shares": {"O": 0.41, "Si": 0.0, "Hf": 0.58, "Dy": 0.0, "Na": 0.0}, "threshold_shift_V": 0.714, "largest_force_left_eV_per_angstrom": 0.102, "dopants": {"Dy": {"effective_coordination_number": 5.28, "oxygen_bond_angstrom": 2.237, "share_of_its_oxygens_on_Si": 0.75, "share_of_its_oxygens_on_Hf": 0.29}, "Na": {"effective_coordination_number": 4.02, "oxygen_bond_angstrom": 2.323, "share_of_its_oxygens_on_Si": 0.88, "share_of_its_oxygens_on_Hf": 0.0}}, "Si_O_Si_bridges": 39, "oxygens_on_one_Si": 18, "O_O_bonds": 0}, "structure_from_the_learned_potentials": {"cell_angstrom": [10.5, 10.5, 29.0], "elements": "O O Si O O O O O O O Si O O O Si Si O O Si Si O O Si Si O O Si O Si Si O Si Si Si Si Si O Si Si O Si O Si O O O O O Si O O O O O O Si O O O O O O O Si O O Si O O O O O O Hf Hf Hf O O O Hf O O O O O Hf O O O Hf Hf Hf O O O Hf O O O O O Hf O O O O O O O Hf O O O O Hf O Hf O O Hf Hf O O O Hf O O O O O Hf O Hf Hf Hf Hf O Hf O O O Hf O Hf Dy Dy Dy O O O O O O O Na O Dy O Na O Dy Dy", "tags": "101000101101001011110110100000111000111111111010111100001000001000010111221122212111221111121222212112122121221211111212211122222221111211122221111111111111111111", "positions_angstrom": [[8.417, 8.811, 10.06], [10.096, 2.97, 6.157], [5.439, 0.554, 12.408], [10.276, 7.886, 8.28], [8.275, 9.634, 7.636], [0.673, 5.413, 7.398], [8.025, 3.527, 10.472], [6.567, 9.819, 5.492], [1.523, 6.304, 9.828], [1.643, 1.265, 12.011], [7.968, 6.648, 6.506], [6.242, 8.979, 15.168], [10.433, 0.871, 7.701], [6.603, 4.826, 8.498], [6.206, 6.466, 12.473], [10.237, 1.318, 6.146], [4.287, 5.66, 18.162], [0.744, 5.607, 14.507], [1.616, 2.358, 10.828], [1.597, 6.71, 11.425], [8.426, 7.992, 5.65], [3.085, 3.119, 10.943], [6.5, 7.779, 16.156], [3.906, 7.888, 8.056], [2.592, 8.052, 11.477], [9.047, 0.356, 5.522], [1.273, 0.52, 8.532], [5.052, 3.951, 6.676], [8.095, 9.594, 6.024], [8.754, 8.41, 8.588], [5.287, 1.411, 10.993], [4.144, 8.417, 11.17], [4.513, 2.633, 10.323], [2.573, 0.771, 5.992], [4.541, 2.48, 7.127], [5.128, 10.182, 6.157], [4.783, 1.381, 13.623], [2.091, 4.977, 13.893], [1.239, 9.284, 15.624], [0.374, 7.393, 12.132], [6.825, 4.564, 10.11], [4.917, 7.129, 11.744], [4.988, 5.261, 14.952], [5.395, 3.975, 10.587], [3.405, 5.557, 14.7], [2.347, 10.496, 7.428], [5.528, 6.516, 15.843], [4.578, 6.407, 7.907], [9.577, 4.068, 10.132], [9.56, 5.623, 10.399], [6.978, 5.863, 11.111], [0.253, 3.266, 10.941], [7.896, 7.128, 8.075], [5.435, 1.147, 6.839], [3.135, 2.264, 6.331], [9.962, 4.317, 7.119], [1.906, 7.917, 16.38], [4.354, 2.448, 8.733], [2.32, 7.533, 7.817], [6.473, 6.124, 6.148], [8.878, 5.3, 6.396], [1.109, 0.936, 5.312], [4.25, 8.432, 9.551], [0.96, 6.769, 8.292], [9.624, 3.639, 8.566], [4.681, 8.892, 7.042], [5.628, 5.337, 7.299], [1.718, 1.905, 9.269], [3.78, 10.468, 5.233], [7.306, 7.45, 13.088], [2.251, 5.51, 12.279], [0.992, 10.014, 9.755], [5.556, 5.687, 21.757], [6.811, 2.185, 23.338], [8.263, 3.95, 18.575], [5.753, 2.086, 19.604], [8.279, 5.689, 21.943], [5.557, 2.185, 21.756], [5.519, 0.436, 23.713], [3.038, 7.31, 18.082], [5.517, 7.442, 23.712], [1.568, 0.303, 19.477], [6.814, 0.241, 19.186], [9.619, 7.386, 20.091], [0.264, 3.937, 23.704], [9.396, 7.437, 22.231], [1.878, 2.395, 18.02], [1.528, 7.649, 19.358], [7.116, 5.588, 18.213], [2.977, 0.616, 17.851], [8.385, 0.639, 17.932], [6.813, 9.184, 23.338], [9.263, 9.208, 18.216], [3.032, 2.188, 21.952], [5.56, 9.182, 21.755], [9.394, 3.937, 22.23], [0.265, 0.436, 23.705], [6.351, 8.296, 17.738], [8.281, 9.186, 21.944], [4.381, 3.932, 20.112], [6.848, 7.48, 19.995], [4.143, 7.44, 22.242], [1.804, 9.814, 14.185], [7.961, 7.435, 23.761], [2.706, 3.937, 23.764], [4.286, 7.398, 20.022], [5.518, 3.939, 23.713], [1.655, 3.988, 19.959], [7.958, 3.937, 23.757], [1.556, 9.186, 23.338], [9.648, 4.006, 20.073], [0.264, 7.437, 23.705], [3.851, 9.215, 18.154], [6.893, 3.842, 20.009], [5.699, 5.697, 19.671], [3.765, 0.924, 16.045], [0.532, 2.159, 19.586], [0.307, 5.681, 21.748], [10.217, 8.764, 15.353], [1.557, 5.685, 23.337], [6.813, 5.687, 23.338], [9.394, 9.519, 12.502], [4.445, 0.446, 20.094], [7.83, 0.593, 16.06], [9.394, 0.438, 22.232], [3.029, 9.19, 21.952], [2.705, 0.438, 23.767], [3.03, 5.689, 21.951], [0.304, 2.185, 21.75], [7.96, 0.436, 23.76], [4.145, 0.438, 22.243], [9.608, 0.525, 20.094], [8.175, 7.374, 18.475], [0.234, 9.291, 19.664], [5.462, 9.127, 19.537], [4.146, 3.94, 22.241], [5.731, 5.318, 13.475], [3.082, 3.963, 18.527], [1.784, 5.552, 17.925], [0.306, 9.182, 21.75], [8.277, 2.186, 21.944], [1.558, 2.187, 23.336], [2.704, 7.437, 23.765], [0.501, 5.714, 19.587], [8.846, 7.383, 11.555], [2.681, 1.389, 14.156], [8.131, 9.559, 14.285], [1.376, 10.437, 16.751], [5.298, 3.833, 15.593], [6.946, 0.215, 12.741], [4.426, 2.28, 18.109], [9.617, 5.736, 18.047], [4.514, 9.741, 11.971], [9.6, 2.287, 18.127], [3.639, 5.329, 10.275], [8.105, 7.312, 16.28], [5.723, 1.789, 15.907], [7.064, 2.409, 17.895], [8.264, 0.396, 10.938], [2.108, 3.393, 13.971], [10.453, 6.687, 16.066], [0.913, 9.662, 11.98]]}, "structure_after_r2SCAN": {"cell_angstrom": [10.5, 10.5, 29.0], "elements": "O O Si O O O O O O O Si O O O Si Si O O Si Si O O Si Si O O Si O Si Si O Si Si Si Si Si O Si Si O Si O Si O O O O O Si O O O O O O Si O O O O O O O Si O O Si O O O O O O Hf Hf Hf O O O Hf O O O O O Hf O O O Hf Hf Hf O O O Hf O O O O O Hf O O O O O O O Hf O O O O Hf O Hf O O Hf Hf O O O Hf O O O O O Hf O Hf Hf Hf Hf O Hf O O O Hf O Hf Dy Dy Dy O O O O O O O Na O Dy O Na O Dy Dy", "tags": "101000101101001011110110100000111000111111111010111100001000001000010111221122212111221111121222212112122121221211111212211122222221111211122221111111111111111111", "positions_angstrom": [[8.405, 8.814, 10.059], [10.096, 2.97, 6.157], [5.13, 0.575, 12.404], [10.276, 7.886, 8.28], [8.275, 9.634, 7.636], [0.673, 5.413, 7.398], [7.948, 3.517, 10.46], [6.567, 9.819, 5.492], [1.432, 6.281, 9.819], [1.452, 1.234, 11.903], [7.968, 6.648, 6.506], [5.499, 9.211, 14.838], [10.433, 0.871, 7.701], [6.603, 4.826, 8.498], [5.911, 6.452, 12.426], [10.237, 1.318, 6.146], [3.45, 5.852, 17.879], [0.255, 5.616, 14.363], [1.508, 2.38, 10.782], [1.374, 6.741, 11.388], [8.426, 7.992, 5.65], [2.979, 3.134, 10.952], [5.702, 8.046, 15.878], [3.906, 7.888, 8.056], [2.368, 8.078, 11.452], [9.047, 0.356, 5.522], [1.273, 0.52, 8.532], [5.052, 3.951, 6.676], [8.095, 9.594, 6.024], [8.754, 8.41, 8.588], [5.096, 1.372, 10.964], [3.909, 8.448, 11.13], [4.398, 2.641, 10.313], [2.573, 0.771, 5.992], [4.541, 2.48, 7.127], [5.128, 10.182, 6.157], [4.345, 1.437, 13.523], [1.604, 4.933, 13.81], [0.652, 9.365, 15.461], [0.138, 7.449, 12.047], [6.74, 4.547, 10.11], [4.693, 7.128, 11.607], [4.519, 5.292, 14.838], [5.309, 3.955, 10.582], [2.907, 5.4, 14.681], [2.347, 10.496, 7.428], [4.878, 6.686, 15.588], [4.578, 6.407, 7.907], [9.485, 4.095, 10.118], [9.405, 5.646, 10.404], [6.805, 5.833, 11.148], [0.18, 3.317, 10.914], [7.896, 7.128, 8.075], [5.435, 1.147, 6.839], [3.135, 2.264, 6.331], [9.962, 4.317, 7.119], [1.359, 8.0, 16.119], [4.354, 2.448, 8.733], [2.32, 7.533, 7.817], [6.473, 6.124, 6.148], [8.878, 5.3, 6.396], [1.109, 0.936, 5.312], [4.135, 8.522, 9.531], [0.96, 6.769, 8.292], [9.624, 3.639, 8.566], [4.681, 8.892, 7.042], [5.628, 5.337, 7.299], [1.692, 1.927, 9.236], [3.78, 10.468, 5.233], [6.964, 7.449, 13.096], [1.936, 5.514, 12.262], [0.943, 10.005, 9.718], [4.598, 5.921, 21.476], [5.853, 2.419, 23.057], [7.375, 4.166, 18.286], [4.862, 2.321, 19.348], [7.322, 5.923, 21.662], [4.599, 2.42, 21.475], [4.561, 0.67, 23.432], [2.245, 7.509, 17.906], [4.56, 7.676, 23.431], [0.681, 0.532, 19.268], [5.919, 0.437, 19.013], [8.712, 7.584, 19.82], [-0.694, 4.172, 23.424], [8.438, 7.671, 21.95], [1.044, 2.571, 17.783], [0.627, 7.853, 19.082], [6.267, 5.825, 17.954], [2.245, 0.84, 17.722], [7.579, 0.845, 17.842], [5.855, 9.418, 23.057], [8.445, 9.419, 17.986], [2.074, 2.422, 21.671], [4.602, 9.416, 21.474], [8.436, 4.171, 21.949], [-0.693, 0.671, 23.424], [5.485, 8.54, 17.457], [7.323, 9.42, 21.663], [3.451, 4.194, 19.866], [5.961, 7.712, 19.707], [3.186, 7.674, 21.962], [1.26, 9.885, 14.051], [7.003, 7.669, 23.48], [1.748, 4.171, 23.484], [3.393, 7.588, 19.778], [4.56, 4.174, 23.432], [0.737, 4.215, 19.675], [7.001, 4.171, 23.476], [0.598, 9.42, 23.057], [8.71, 4.254, 19.806], [-0.694, 7.671, 23.424], [3.015, 9.394, 17.967], [5.98, 4.081, 19.716], [4.834, 5.912, 19.402], [3.213, 1.007, 15.97], [-0.33, 2.384, 19.32], [-0.651, 5.915, 21.468], [9.658, 8.771, 15.244], [0.6, 5.919, 23.056], [5.855, 5.921, 23.057], [9.03, 9.499, 12.519], [3.49, 0.704, 19.768], [7.185, 0.662, 15.943], [8.436, 0.672, 21.951], [2.071, 9.424, 21.671], [1.747, 0.672, 23.486], [2.072, 5.923, 21.67], [-0.654, 2.419, 21.469], [7.002, 0.67, 23.479], [3.187, 0.672, 21.962], [8.703, 0.756, 19.806], [7.329, 7.6, 18.173], [-0.603, 9.497, 19.402], [4.619, 9.333, 19.28], [3.188, 4.174, 21.96], [5.266, 5.334, 13.357], [2.2, 4.181, 18.26], [0.896, 5.783, 17.642], [-0.652, 9.416, 21.469], [7.319, 2.42, 21.663], [0.6, 2.421, 23.056], [1.746, 7.671, 23.484], [-0.417, 5.929, 19.332], [8.587, 7.376, 11.597], [2.218, 1.392, 14.042], [7.659, 9.53, 14.277], [0.728, 10.52, 16.585], [5.003, 3.926, 15.497], [6.637, 0.344, 12.798], [3.564, 2.598, 17.894], [8.761, 5.926, 17.755], [4.27, 9.736, 11.982], [8.773, 2.532, 17.866], [3.521, 5.326, 10.492], [7.326, 7.673, 16.043], [5.207, 1.796, 15.63], [6.244, 2.534, 17.709], [7.895, 0.364, 10.949], [1.521, 3.352, 13.843], [9.968, 6.697, 15.931], [0.546, 9.679, 11.876]]}, "notes_on_the_results": {"known_limit": "Where our DFT code holds a lanthanide's 4f shell in the core, it uses pslibrary's PAW files with an added f projector. That projector was set by agreement with VASP, so a repeat in VASP isn't wholly independent. "}, "run_times": ["melt and quench of 2 cells with the learned potential PET-MAD, 64 runs (162 atoms): 2,286 to 7,151 s each on 4 vCPUs (AMD EPYC, Intel Xeon).", "r²SCAN relaxation in our DFT code, 127 runs (162 atoms): 120 to 1,140 s each on 16 vCPUs (AMD EPYC, Intel Xeon).", "HSE06 single point in our DFT code, 4 runs (162 atoms): 818 to 1,476 s each on 16 vCPUs (Intel Xeon)."]}